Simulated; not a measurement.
{"formula": "BaMgSn2", "space_group": "Pnma", "property": "Mössbauer parameters", "of": {"nucleus": "119Sn"}, "method": {"name": "r²SCAN", "program": "dft", "known_error": "In our tests its isomer shifts missed 27 measured ones by 0.12 mm/s on average, and its splittings were typically a quarter off, and too large for tin(II)."}, "notes": ["The parameters are for atoms at rest. Velocities are for the γ ray of 23.87 keV. The splitting has the sign of eQVzz, for the excited level's tabulated quadrupole moment Q of −132 mb (Stone, IAEA, INDC(NDS)-0833, 2021). A site's number counts its element's sites in the structure's order.", "The isomer shift is against CaSnO₃ or SnO₂, from the density at the nucleus by a straight line that is fitted to the measured shifts of 27 sites. How well it ranks similar crystals hasn't been tested.", "Spin–orbit coupling is left out, which can move the gradients at and beside Sn. In our tests it moved some heavy elements' by next to nothing, and Bi's in Bi₂Se₃ by over half."], "values": {"sites": {"Sn1": {"isomer_shift_mm_per_s": 2.09, "quadrupole_splitting_mm_per_s": 1.5, "Vzz_1e21_V_per_m2": -17.6, "asymmetry": 0.42, "Vzz_axis": "at 55° to its shortest bond (to Mg)"}, "Sn2": {"isomer_shift_mm_per_s": 2.02, "quadrupole_splitting_mm_per_s": 1.78, "Vzz_1e21_V_per_m2": -19.5, "asymmetry": 0.79, "Vzz_axis": "at 59° to its shortest bond (to Mg)"}}, "mean_isomer_shift_mm_per_s": 2.05}, "structure": {"cell": {"a": 8.541, "b": 4.733, "c": 12.586}, "sites": [["Ba", "4c", 0.1415, 0.25, 0.1305], ["Mg", "4c", 0.0192, 0.25, 0.6416], ["Sn", "4c", 0.1637, 0.25, 0.4317], ["Sn", "4c", 0.1709, 0.25, 0.8433]], "relaxed_in": "r²SCAN", "starting_structure": "a calculated one from the Alexandria database"}, "ground_state": {"method": "r²SCAN", "program": "dft", "energy_above_hull_meV_per_atom": 52, "magnetic_order": "none"}, "notes_on_the_results": {"notes": ["By Löwdin's projections, Sn1's valence shell holds 1.54 s and 3.19 p electrons, of which the p orbital along the axis of Vzz holds 1.28 electrons, and the two across it 0.96 each on average; Sn2's valence shell holds 1.45 s and 3.19 p electrons, of which the p orbital along the axis of Vzz holds 1.27 electrons, and the two across it 0.96 each on average. These counts move charge from anions to cations, so they compare only between sites with like neighbours, and to about 0.03 electron. In our tests such counts followed large changes of a gradient, but not always those of about 10%. In a few test crystals an s electron was worth about +3.6 mm/s of shift, and a p electron −0.4."]}, "run_times": {"this_property": ["r²SCAN single point with electric field gradients, 2 runs (16 atoms): 18 s (180 k-points) and 24 s (384 k-points) on 16 vCPUs.", "r²SCAN single point (16 atoms, 180 k-points): 22 s on 16 vCPUs (AMD EPYC).", "Together these used 17 vCPU-minutes."]}}